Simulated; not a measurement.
{"formula": "Sc2MgAl", "space_group": "P4/mmm", "property": "magnetic ground state among collinear orders", "method": {"name": "r²SCAN", "program": "dft", "known_error": "On metals with no moment on V to Ni or in an f shell in our tests, it told rightly whether a magnet has a net moment or is an antiferromagnet in 4 of 7, gave moments to 7 of 18 that have no magnetic order, and made weak magnets' moments several times too large. Its competing phases and elements may have used any of our builds. Put on one zero, their energies agreed within 0.13 meV per atom in nine of ten, but about one magnetic run in fifty ended in another state."}, "notes": ["The moments are spins alone, and a site's is that within a sphere whose radius is about 0.4 of its atom's shortest bond."], "caution": "Some of these results are doubtful; see the notes after them.", "values": {"magnetic_order": "antiferromagnetic", "kind_of_order_is_decided_in_this_method": false, "net_moment_μB_per_formula_unit": 0.0, "site_moments_μB": {"Sc": [0.16, -0.16]}, "list_of_orders": [{"order": "the ground state's order (spins opposed in all of the Sc–Sc pairs at 3.80 Å and none at 4.61 Å)", "energy_meV_per_magnetic_atom": -4.7}, {"order": "spins opposed in all of the Sc–Sc pairs at 3.80 Å and all at 4.61 Å", "energy_meV_per_magnetic_atom": -4.3}, {"order": "no moments", "energy_meV_per_magnetic_atom": 0}]}, "structure": {"cell": {"a": 3.156, "c": 8.563}, "sites": [["Sc", "2g", 0, 0, 0.2737], ["Mg", "1c", 0.5, 0.5, 0], ["Al", "1d", 0.5, 0.5, 0.5]], "relaxed_in": "r²SCAN", "starting_structure": "a calculated one from the Open Quantum Materials Database"}, "ground_state": {"method": "r²SCAN", "program": "dft", "energy_above_hull_meV_per_atom": 37}, "notes_on_the_results": {"notes": ["A second start reached a lower form with another magnetic state, so the kind of order isn't decided.", "By their coarse meshes of k-points, the list's energies can be several meV off.", "Started from a learned potential's guess instead, DFT relaxes the crystal into another form, with space group P4/mmm and 21.08 Å³ per atom, which is 10 meV per atom lower. That form has no moments.", "The crystal lies 37 meV per atom above another structure of this formula, one from the Materials Project in space group Fm-3m.", "Spins are parallel out to 3.16 Å, and opposed in all of the Sc–Sc pairs at 3.88 Å and in none at 4.46 Å. The spins form (001) layers 3.9 to 4.7 Å apart, two up and two down. Only some starts reach its moments, and DFT often gives such a metal moments that the real one lacks, so this one's may not be real.", "This is the lowest state found from 14 collinear starts. The list's distances and energies, per Sc, are from rougher runs with fewer k-points, on the structure relaxed from parallel spins. With the two compared states relaxed and with the full k-points, this state lies 4.8 meV per Sc below the state without moments."]}}